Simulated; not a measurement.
{"formula": "Li2GeF6", "space_group": "P4_2/mnm", "property": "band gap under pressure", "method": {"name": "r²SCAN, from cells of slightly less and more volume with the shape and atoms relaxed, at 0 K", "program": "dft", "known_error": "In our tests of r²SCAN on nine mostly stiff crystals without moments, the gap's dE/d ln V was on average 1.0 eV from the measured one and its dE/dP 7 meV per GPa, though a soft crystal's error per GPa can be many times that."}, "notes": ["The remaining notes are on the crystal's structure and ground state.", "The gap of a halide in r²SCAN is typically 25 to 35% too narrow, by our tests."], "structure": {"cell": {"a": 4.558, "c": 8.756}, "sites": [["Li", "4e", 0, 0, 0.3384], ["Ge", "2a", 0, 0, 0], ["F", "4f", 0.2805, 0.2805, 0], ["F", "8j", 0.3096, 0.3096, 0.3493]], "relaxed_in": "r²SCAN", "starting_structure": "a calculated one from the Materials Project"}, "values": {"gap_slope_with_pressure_meV_per_GPa": 54.5, "gap_slope_with_log_volume_eV": -3.22, "least_direct_gap_slope_with_log_volume_eV": -3.22, "hydrostatic_bulk_modulus_GPa": 59.0}, "ground_state": {"method": "r²SCAN", "program": "dft", "energy_above_hull_meV_per_atom": 0, "band_gap_eV": 7.25, "magnetic_order": "none"}, "notes_on_the_results": {"notes": ["With 2% less and more volume (steps of 0.02 in ln V), and the shape and atoms relaxed, the pressure changes by +1.24 and −1.12 GPa, which is a bulk modulus of 59.0 GPa. Each 1% of volume changes a by 0.33% and c by 0.34%.", "The r²SCAN gap changes by +65 meV when squeezed and by −63 meV when stretched, so dE/d ln V is −3.22 eV and dE/dP is 54.5 meV per GPa.", "The gap stays direct, so the least direct gap has nearly the same slope."]}, "run_times": {"this_property": ["r²SCAN relaxation in a fixed cell, 5 runs (18 atoms, 192 k-points): from 8 s (2 steps) to 10 s (4 steps) on 16 vCPUs, summing to 44 s.", "r²SCAN single point with band energies, 3 runs (18 atoms, 75 k-points, bands at 30 k-points): 10 to 12 s each on 4 vCPUs (AMD EPYC), summing to 33 s.", "Together these used 14 vCPU-minutes."]}}